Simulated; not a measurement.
{"series": "Ions by the loss of OH from Si(OH)2X2, in the gas", "what_changes": "the ligand X", "about": "These values are gathered from the members' own records, and the series may have further members that aren't given here. A pair of members is compared in the methods that have both. The methods disagree on it if two put it in opposite orders, each by more than any stated margin, and it's otherwise too close to tell if one is within that margin. Signs are counted likewise. A percentage is null where the mean size is within the margin. Agreement between methods doesn't show that they're right.", "quantities": [{"quantity": "the threshold at 0 K of dissociative attachment, with the electron on what is lost, in eV", "methods_and_checks": ["A threshold is the least energy that an electron has to bring for the parts at rest, with no barrier or resonance calculated, and a negative one means that the step gives out energy. Single points in PySCF, in a triple-zeta basis with diffuse functions (quadruple zeta for CCSD(T)), on ωB97X-D3(BJ) structures, with a shared spin–orbit shift and, unless the value is vertical, zero-point energy. A member may never have been made. Each ion has the lowest form that any start reached. Other isomers weren't searched for, and may lie lower. Thresholds of attachment aren't checked against measurements."], "members": [{"member": "e⁻ + SiH2(OH)2 → SiH2(OH) + OH⁻ (X = H)", "ωB97M-V": 3.92, "PBE0-D3(BJ)": 3.78, "r²SCAN-D4": 3.74, "B2GP-PLYP-D3(BJ)": 3.82, "CCSD(T)": 3.85}, {"member": "e⁻ + SiMe2(OH)2 → SiMe2(OH) + OH⁻ (X = Me)", "ωB97M-V": 4.09, "PBE0-D3(BJ)": 3.92, "r²SCAN-D4": 3.89, "B2GP-PLYP-D3(BJ)": 3.95, "CCSD(T)": 4.0}, {"member": "e⁻ + SiF2(OH)2 → SiF2(OH) + OH⁻ (X = F)", "ωB97M-V": 4.24, "PBE0-D3(BJ)": 4.1, "r²SCAN-D4": 4.05, "B2GP-PLYP-D3(BJ)": 4.13, "CCSD(T)": 4.2}, {"member": "e⁻ + SiCl2(OH)2 → SiCl2(OH) + OH⁻ (X = Cl)", "ωB97M-V": 3.98, "PBE0-D3(BJ)": 3.84, "r²SCAN-D4": 3.79, "B2GP-PLYP-D3(BJ)": 3.86, "CCSD(T)": 3.93}, {"member": "e⁻ + Si(OH)2(OMe)2 → Si(OH)(OMe)2 + OH⁻ (X = OMe, methoxo)", "ωB97M-V": 4.22, "PBE0-D3(BJ)": 4.06, "r²SCAN-D4": 4.0, "B2GP-PLYP-D3(BJ)": 4.09, "CCSD(T)": 4.16}, {"member": "e⁻ + Si(OH)2(OEt)2 → Si(OH)(OEt)2 + OH⁻ (X = OEt, ethoxo)", "ωB97M-V": 4.24, "PBE0-D3(BJ)": 4.06, "r²SCAN-D4": 4.01, "B2GP-PLYP-D3(BJ)": 4.1, "CCSD(T)": 4.16}], "agreement": {"margin": 0.05, "all methods": {"on_each_member's_sign": {"agree": 6, "disagree": 0}, "on_each_pair's_order": {"agree": 11, "disagree": 0, "too_close_to_tell": 4}}, "PBE0-D3(BJ) against ωB97M-V": {"on_each_member's_sign": {"agree": 6, "disagree": 0}, "on_each_pair's_order": {"agree": 12, "disagree": 0, "too_close_to_tell": 3}, "mean_difference": -0.155, "mean_absolute_difference_as_percent_of_the_mean_size": 3.8, "mean_absolute_difference_in_changes_between_members_as_percent_of_their_mean_size": 12.4}, "r²SCAN-D4 against ωB97M-V": {"on_each_member's_sign": {"agree": 6, "disagree": 0}, "on_each_pair's_order": {"agree": 11, "disagree": 0, "too_close_to_tell": 4}, "mean_difference": -0.202, "mean_absolute_difference_as_percent_of_the_mean_size": 4.9, "mean_absolute_difference_in_changes_between_members_as_percent_of_their_mean_size": 13.9}, "B2GP-PLYP-D3(BJ) against ωB97M-V": {"on_each_member's_sign": {"agree": 6, "disagree": 0}, "on_each_pair's_order": {"agree": 11, "disagree": 0, "too_close_to_tell": 4}, "mean_difference": -0.123, "mean_absolute_difference_as_percent_of_the_mean_size": 3.0, "mean_absolute_difference_in_changes_between_members_as_percent_of_their_mean_size": 12.0}, "CCSD(T) against ωB97M-V": {"on_each_member's_sign": {"agree": 6, "disagree": 0}, "on_each_pair's_order": {"agree": 12, "disagree": 0, "too_close_to_tell": 3}, "mean_difference": -0.065, "mean_absolute_difference_as_percent_of_the_mean_size": 1.6, "mean_absolute_difference_in_changes_between_members_as_percent_of_their_mean_size": 13.9}}}, {"quantity": "the threshold at 0 K of dissociative ionisation, in eV", "methods_and_checks": ["A threshold is the least energy that an electron has to bring for the parts at rest, with no barrier or resonance calculated, and a negative one means that the step gives out energy. Single points in PySCF, in a triple-zeta basis with diffuse functions (quadruple zeta for CCSD(T)), on ωB97X-D3(BJ) structures, with a shared spin–orbit shift and, unless the value is vertical, zero-point energy. A member may never have been made. Each ion has the lowest form that any start reached. Other isomers weren't searched for, and may lie lower. The check that follows covers only the members that are marked as within it. On 16 measured thresholds of dissociative ionisation (of halomethanes, three hydrides and three carbonyls), ωB97M-V is off by a mean of 0.25 eV (2.1%), which passes the limit of 3% that was set beforehand, as do its trends."], "members": [{"member": "e⁻ + SiH2(OH)2 → SiH2(OH)⁺ + OH + 2 e⁻ (X = H)", "ωB97M-V": 12.79, "PBE0-D3(BJ)": 12.77, "r²SCAN-D4": 12.82, "B2GP-PLYP-D3(BJ)": 12.79, "CCSD(T)": 12.91}, {"member": "e⁻ + SiMe2(OH)2 → SiMe2(OH)⁺ + OH + 2 e⁻ (X = Me)", "ωB97M-V": 11.81, "PBE0-D3(BJ)": 11.71, "r²SCAN-D4": 11.76, "B2GP-PLYP-D3(BJ)": 11.81, "CCSD(T)": 11.98}, {"member": "e⁻ + SiF2(OH)2 → SiF2(OH)⁺ + OH + 2 e⁻ (X = F)", "ωB97M-V": 14.06, "PBE0-D3(BJ)": 14.02, "r²SCAN-D4": 14.03, "B2GP-PLYP-D3(BJ)": 14.07, "CCSD(T)": 14.18}, {"member": "e⁻ + SiCl2(OH)2 → SiCl2(OH)⁺ + OH + 2 e⁻ (X = Cl)", "ωB97M-V": 13.08, "PBE0-D3(BJ)": 13.02, "r²SCAN-D4": 13.04, "B2GP-PLYP-D3(BJ)": 13.07, "CCSD(T)": 13.19}, {"member": "e⁻ + Si(OH)2(OMe)2 → Si(OH)(OMe)2⁺ + OH + 2 e⁻ (X = OMe, methoxo)", "ωB97M-V": 12.07, "PBE0-D3(BJ)": 12.0, "r²SCAN-D4": 12.02, "B2GP-PLYP-D3(BJ)": 12.02, "CCSD(T)": 12.17}, {"member": "e⁻ + Si(OH)2(OEt)2 → Si(OH)(OEt)2⁺ + OH + 2 e⁻ (X = OEt, ethoxo)", "ωB97M-V": 11.87, "PBE0-D3(BJ)": 11.77, "r²SCAN-D4": 11.79, "B2GP-PLYP-D3(BJ)": 11.81, "CCSD(T)": 11.98}], "agreement": {"margin": 0.05, "all methods": {"on_each_member's_sign": {"agree": 6, "disagree": 0}, "on_each_pair's_order": {"agree": 14, "disagree": 0, "too_close_to_tell": 1}}, "PBE0-D3(BJ) against ωB97M-V": {"on_each_member's_sign": {"agree": 6, "disagree": 0}, "on_each_pair's_order": {"agree": 15, "disagree": 0}, "mean_difference": -0.065, "mean_absolute_difference_as_percent_of_the_mean_size": 0.5, "mean_absolute_difference_in_changes_between_members_as_percent_of_their_mean_size": 3.8}, "r²SCAN-D4 against ωB97M-V": {"on_each_member's_sign": {"agree": 6, "disagree": 0}, "on_each_pair's_order": {"agree": 14, "disagree": 0, "too_close_to_tell": 1}, "mean_difference": -0.0367, "mean_absolute_difference_as_percent_of_the_mean_size": 0.4, "mean_absolute_difference_in_changes_between_members_as_percent_of_their_mean_size": 4.0}, "B2GP-PLYP-D3(BJ) against ωB97M-V": {"on_each_member's_sign": {"agree": 6, "disagree": 0}, "on_each_pair's_order": {"agree": 14, "disagree": 0, "too_close_to_tell": 1}, "mean_difference": -0.0183, "mean_absolute_difference_as_percent_of_the_mean_size": 0.2, "mean_absolute_difference_in_changes_between_members_as_percent_of_their_mean_size": 3.3}, "CCSD(T) against ωB97M-V": {"on_each_member's_sign": {"agree": 6, "disagree": 0}, "on_each_pair's_order": {"agree": 14, "disagree": 0, "too_close_to_tell": 1}, "mean_difference": 0.122, "mean_absolute_difference_as_percent_of_the_mean_size": 1.0, "mean_absolute_difference_in_changes_between_members_as_percent_of_their_mean_size": 2.5}}}, {"quantity": "the threshold at 0 K of dissociative attachment, with the electron on what remains, in eV", "methods_and_checks": ["A threshold is the least energy that an electron has to bring for the parts at rest, with no barrier or resonance calculated, and a negative one means that the step gives out energy. Single points in PySCF, in a triple-zeta basis with diffuse functions (quadruple zeta for CCSD(T)), on ωB97X-D3(BJ) structures, with a shared spin–orbit shift and, unless the value is vertical, zero-point energy. A member may never have been made. Each ion has the lowest form that any start reached. Other isomers weren't searched for, and may lie lower. Thresholds of attachment aren't checked against measurements."], "members": [{"member": "e⁻ + SiH2(OH)2 → SiH2(OH)⁻ + OH (X = H)", "ωB97M-V": 4.38, "PBE0-D3(BJ)": 4.29, "r²SCAN-D4": 4.35, "B2GP-PLYP-D3(BJ)": 4.52, "CCSD(T)": 4.46}, {"member": "e⁻ + SiMe2(OH)2 → SiMe2(OH)⁻ + OH (X = Me)", "ωB97M-V": 4.79, "PBE0-D3(BJ)": 4.71, "r²SCAN-D4": 4.77, "B2GP-PLYP-D3(BJ)": 4.85, "CCSD(T)": 4.8}, {"member": "e⁻ + SiF2(OH)2 → SiF2(OH)⁻ + OH (X = F)", "ωB97M-V": 3.78, "PBE0-D3(BJ)": 3.77, "r²SCAN-D4": 3.88, "B2GP-PLYP-D3(BJ)": 3.92, "CCSD(T)": 3.95}, {"member": "e⁻ + SiCl2(OH)2 → SiCl2(OH)⁻ + OH (X = Cl)", "ωB97M-V": 3.0, "PBE0-D3(BJ)": 2.98, "r²SCAN-D4": 3.08, "B2GP-PLYP-D3(BJ)": 3.11, "CCSD(T)": 3.14}, {"member": "e⁻ + Si(OH)2(OMe)2 → Si(OH)(OMe)2⁻ + OH (X = OMe, methoxo)", "ωB97M-V": 4.4, "PBE0-D3(BJ)": 4.35, "r²SCAN-D4": 4.42, "B2GP-PLYP-D3(BJ)": 4.53, "CCSD(T)": 4.51}, {"member": "e⁻ + Si(OH)2(OEt)2 → Si(OH)(OEt)2⁻ + OH (X = OEt, ethoxo)", "ωB97M-V": 4.38, "PBE0-D3(BJ)": 4.33, "r²SCAN-D4": 4.4, "B2GP-PLYP-D3(BJ)": 4.5, "CCSD(T)": 4.47}], "agreement": {"margin": 0.05, "all methods": {"on_each_member's_sign": {"agree": 6, "disagree": 0}, "on_each_pair's_order": {"agree": 12, "disagree": 0, "too_close_to_tell": 3}}, "PBE0-D3(BJ) against ωB97M-V": {"on_each_member's_sign": {"agree": 6, "disagree": 0}, "on_each_pair's_order": {"agree": 12, "disagree": 0, "too_close_to_tell": 3}, "mean_difference": -0.05, "mean_absolute_difference_as_percent_of_the_mean_size": 1.2, "mean_absolute_difference_in_changes_between_members_as_percent_of_their_mean_size": 5.4}, "r²SCAN-D4 against ωB97M-V": {"on_each_member's_sign": {"agree": 6, "disagree": 0}, "on_each_pair's_order": {"agree": 12, "disagree": 0, "too_close_to_tell": 3}, "mean_difference": 0.0283, "mean_absolute_difference_as_percent_of_the_mean_size": 1.1, "mean_absolute_difference_in_changes_between_members_as_percent_of_their_mean_size": 8.8}, "B2GP-PLYP-D3(BJ) against ωB97M-V": {"on_each_member's_sign": {"agree": 6, "disagree": 0}, "on_each_pair's_order": {"agree": 12, "disagree": 0, "too_close_to_tell": 3}, "mean_difference": 0.117, "mean_absolute_difference_as_percent_of_the_mean_size": 2.8, "mean_absolute_difference_in_changes_between_members_as_percent_of_their_mean_size": 4.6}, "CCSD(T) against ωB97M-V": {"on_each_member's_sign": {"agree": 6, "disagree": 0}, "on_each_pair's_order": {"agree": 12, "disagree": 0, "too_close_to_tell": 3}, "mean_difference": 0.1, "mean_absolute_difference_as_percent_of_the_mean_size": 2.4, "mean_absolute_difference_in_changes_between_members_as_percent_of_their_mean_size": 9.3}}}]}